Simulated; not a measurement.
{"step": "C2H6* → 2 CH3*", "face": "RhAl(110)", "about": "Part of a network of reactions for the thermal atomic layer deposition of RhAl on itself. The slab was cut from the crystal at rev-vdW-DF2's lattice (a = 2.990 Å), and is 6.4 Å thick, with its lowest 50% of atoms held and Al and Rh outermost. In rev-vdW-DF2 it had the lowest surface energy of 8 endings of 5 low-index faces that aren't polar, each in its smallest cell, at chemical potentials midway between those of the film's equilibria with its two neighbouring solids. In rev-vdW-DF2's tests of this slab with Cl, CO and an adatom, a finer k-mesh than the energies' moved an energy of adsorption by up to 0.04 eV (2.3%), a wider cell (where the site was the same) by 0.009 eV (0.5%), and more held layers by 0.06 eV (3.7%), where the percentages are of those energies' mean size.", "method": "Plane-wave PAW DFT in our DFT code. rev-vdW-DF2 made the structures and vibrations, from starts that learned potentials proposed, and r²SCAN+rVV10, optB88-vdW and RPBE are single points on those structures. optB88-vdW is close kin to rev-vdW-DF2, so their agreement shows little, and RPBE has no dispersion, so it binds large fragments too weakly. A star marks what is adsorbed. Each fragment is alone in its cell on a clean face, where a film that grows is crowded and rough. Energies are electronic, with no zero-point energy unless they say so. The slab is Al32Rh32, with its lowest 32 atoms held, in a cell of 1.01 nm² by 25 Å, with a dipole correction. Its k-mesh is 2×2 shifted for structures and 3×3 for energies, which are extrapolated from a Gaussian smearing of 0.2 eV. Each energy had a search for lower electronic states. rev-vdW-DF2's also tested for a magnet, and the other methods have spin only where it found one. Wavenumbers are with the slab held still, so by the reduced mass the stretch of a bond to one of its atoms is too low, by up to about half where that atom is much the lighter. Reactants and products are each at their lowest found, and apart, from runs that aren't among those timed here. Free molecules and solids were relaxed in rev-vdW-DF2 too, in cells and meshes of their own, and each method has one cutoff for them and the slab. Atoms count as bonded within 1.22 times the sum of their covalent radii plus 0.1 Å, and hollows of different stacking aren't told apart.", "search": "The learned potential PET-MAD began 18 scans and 40 guesses with the bonds half made, and refined the lowest, which it also tried at 24 other places. Another learned potential climbed from 32 copies of the lowest tops. DFT tried 3 of the lowest paths, and a lower one may exist. Moves between sites and conformers are taken to be faster than the step. One calculator jumped between all these structures, which is the likely cause of any warning on its trajectory's energy.", "known_errors": ["Against 15 barriers of small molecules on Ru, Rh, Ir and NiAl, derived from measurements (three are those of functionals that match molecular beams, one of them RPBE), the mean absolute error was 0.41 eV (46% of the mean size) in rev-vdW-DF2, 0.50 (55%) in r²SCAN+rVV10, 0.35 (39%) in optB88-vdW and 0.16 (18%) in RPBE. On average rev-vdW-DF2 put the 7 from the gas 0.56 eV (77%) too low, the 5 splittings on the surface 0.29 eV (31%) too low and the 3 recombinations 0.28 eV (22%) too high. In rev-vdW-DF2, 29 differences between them of over 0.2 eV (0.87 on average) were 58% off, and 86% had the right sign. So rev-vdW-DF2 missed our pass mark (0.2 eV and 25%, with differences under 50% off and 85% right in sign). RPBE met it. Trends between faces are barely tested. No measured case had a halogen, a precursor or a large ligand, or was on Mo or a silicide.", "A random 162 steps were searched again on PET-MAD alone, about three times as hard and from another seed. In rev-vdW-DF2 its top was over 0.1 eV lower (about 14% of a typical barrier) in 24, and that much higher in 11. Only 10 of the lower ones were converged saddles that lead to the products, and those were at most 0.5 eV lower.", "As a test of the program alone, VASP made r²SCAN+rVV10 single points on the same structures for 1099 steps of smaller fragments without spin. Its barriers differed from our DFT code's by a mean 0.004 eV (0.6% of their mean size), and by at most 0.03."], "outcome": "The top is a saddle that was converged on DFT's forces, with a negative curvature along its mode. DFT relaxations from its two sides gave the structures before and after it. Those could stop at 0.05 eV/Å, so either may be a shelf and no true minimum.", "top_above_the_reactants_eV": {"rev-vdW-DF2": 2.38, "r²SCAN+rVV10": 2.46, "optB88-vdW": 2.51, "RPBE": 2.78, "range": "0.40 eV, 16% of their mean size (0.13 eV without RPBE)"}, "top_above_the_free_molecule_eV": {"rev-vdW-DF2": 2.13, "r²SCAN+rVV10": 2.15, "optB88-vdW": 2.22, "RPBE": 2.95, "range": "0.82 eV, 35% of their mean size (0.09 eV without RPBE)", "signs": "agree"}, "reaction_energy_eV": {"rev-vdW-DF2": 0.6, "r²SCAN+rVV10": 0.39, "optB88-vdW": 0.74, "RPBE": 1.04, "range": "0.65 eV, 94% of their mean size (0.35 eV without RPBE)", "signs": "agree"}, "rates": {"about": "By transition-state theory, at kT/h over the highest in free energy of the top and the two sides, with no tunnelling, diffusion or count of equivalent paths. Where two fragments meet, a constant is per site, and is to be multiplied by both coverages. The adsorbate's atoms vibrate harmonically on a rigid slab, with imaginary modes and those under 50 cm⁻¹ raised to that, which understates the entropy of what is loosely bound.", "°C": [200, 300, 400], "forward": {"rev-vdW-DF2_zero_point_change_to_the_top_eV": -0.15, "rev-vdW-DF2_prefactor_over_the_top_at_300_°C_per_s": "1.6e+11", "log10_rate_constant_per_s": {"rev-vdW-DF2": [-12.6, -8.4, -5.5], "r²SCAN+rVV10": [-13.4, -9.1, -6.0], "optB88-vdW": [-13.9, -9.5, -6.4], "RPBE": [-16.9, -11.9, -8.5], "range": [4.3, 3.5, 3.0], "range_without_RPBE": [1.3, 1.1, 0.9]}}, "backward": {"rev-vdW-DF2_zero_point_change_to_the_top_eV": 0.01, "rev-vdW-DF2_prefactor_over_the_top_at_300_°C_per_s": "8.9e+12", "log10_rate_constant_per_s": {"rev-vdW-DF2": [-6.2, -2.8, -0.5], "r²SCAN+rVV10": [-9.2, -5.4, -2.7], "optB88-vdW": [-6.0, -2.7, -0.4], "RPBE": [-5.7, -2.5, -0.2], "range": [3.5, 2.9, 2.5], "range_without_RPBE": [3.2, 2.7, 2.3]}}, "from_the_gas": {"about": "Of an ideal gas that is trapped at every collision, and then either leaves or takes this step, on 15 sites a nm².", "collisions_per_site_and_s_at_10_Pa": [15000.0, 13000.0, 12000.0], "log10_chance_per_collision": {"rev-vdW-DF2": [-24.4, -20.5, -17.8], "r²SCAN+rVV10": [-24.6, -20.7, -17.9], "optB88-vdW": [-25.3, -21.2, -18.4], "RPBE": [-33.1, -27.7, -23.9], "range": [8.7, 7.2, 6.1], "range_without_RPBE": [0.9, 0.7, 0.6]}}}, "in_rev-vdW-DF2": {"apart": {"C2H6*": "no bond to the slab", "CH3*": "C to 1 Al and 2 Rh"}, "along_the_path": {"before": {"eV_against_the_top_on_the_structures_mesh": -2.42, "parting_C1–C5_Å": 1.52, "bonded": "no bond to the slab"}, "top": {"eV_against_the_top_on_the_structures_mesh": 0.0, "parting_C1–C5_Å": 1.93, "bonded": "C to 1 Rh (×2)"}, "after": {"eV_against_the_top_on_the_structures_mesh": -1.23, "parting_C1–C5_Å": 2.88, "bonded": "C to 2 Rh (×2); H to 1 Rh (×2)"}}, "at_the_top": {"bonds_to_the_slab_Å": {"C1–Rh(s)": [2.28], "C5–Rh(s)": [2.28]}, "own_bonds_Å": {"C1–H2": 1.1, "C1–H3": 1.15, "C1–H4": 1.09, "C5–H6": 1.09, "C5–H7": 1.1, "C5–H8": 1.15}, "bader_charge_e": -0.12, "bader_charges_e": {"C1": -0.14, "H2": 0.04, "H3": 0.01, "H4": 0.03, "C5": -0.14, "H6": 0.03, "H7": 0.04, "H8": 0.01}, "work_function_eV": {"clean": 5.05, "with_it": 4.4}, "d_band_centre_of_the_bonded_atoms_when_clean_eV": -1.61, "largest_move_of_a_slab_atom_Å": 0.32, "wavenumbers_cm-1": "563i 98 101 117 273 307 312 355 741 772 838 869 1198 1215 1323 1331 1365 1384 2257 2271 2973 2986 3056 3069", "structure_Å": "C1 0.00 0.00 2.20; H2 -0.60 0.52 2.95; H3 0.46 0.88 1.61; H4 0.85 -0.52 2.66; C5 -1.29 -1.44 2.20; H6 -2.14 -0.92 2.66; H7 -0.69 -1.97 2.95; H8 -1.75 -2.31 1.60; Rh(s) -0.65 -0.72 0.13"}}, "notes": ["In RPBE the reactant lies above the free molecule at this structure, so that method's rates here mean little.", "No barrier was sought between the gas and its adsorbed state."], "run_times": ["a search for a fragment's poses with the learned potential PET-MAD (72 atoms): 132 s on 16 vCPUs (Intel Xeon).", "a search for a step's saddles with the learned potential PET-MAD (72 atoms): 1,065 s on 16 vCPUs (AMD EPYC).", "rev-vdW-DF2 search for a saddle and its ends in our DFT code, with the learned potential PET-MAD choosing the steps, 2 runs (72 atoms): 386 to 492 s each on 16 vCPUs (AMD EPYC).", "rev-vdW-DF2 relaxation of a slab in our DFT code (64 atoms): 21 s on 16 vCPUs (AMD EPYC).", "rev-vdW-DF2 single point on a slab in our DFT code, with a search for lower electronic states, 3 runs (64 to 72 atoms): 12 to 691 s each on 16 vCPUs (AMD EPYC, Intel Xeon).", "r²SCAN+rVV10 single point on a slab in our DFT code, with a search for lower electronic states, 2 runs (64 to 72 atoms): 72 to 187 s each on 16 vCPUs (AMD EPYC, Intel Xeon).", "optB88-vdW single point on a slab in our DFT code, with a search for lower electronic states, 2 runs (64 to 72 atoms): 21 to 86 s each on 16 vCPUs (AMD EPYC, Intel Xeon).", "RPBE single point on a slab in our DFT code, with a search for lower electronic states, 2 runs (64 to 72 atoms): 18 to 58 s each on 16 vCPUs (AMD EPYC, Intel Xeon).", "searches for saddles and their ends with a learned potential, and not DFT (72 atoms): 25 s on one shared H100.", "rev-vdW-DF2 force constants of an adsorbate by finite differences in our DFT code, 2 runs (72 atoms): 293 to 382 s each on 16 vCPUs (AMD EPYC, Intel Xeon)."]}